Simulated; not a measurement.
{"formula": "NaPN2", "space_group": "I-42d", "property": "Bader charges", "method": {"name": "r²SCAN, with Bader's analysis of the density", "program": "our DFT code", "known_error": "In our tests on over 100 crystals, our DFT code's and VASP's mean charges of an element differed by 0.01 e in the median, and by about 0.3 e at most, in perchlorates, where our DFT code's match a calculation with all the electrons."}, "notes": ["A Bader charge is not an oxidation state: in a salt it's usually smaller, and in an alloy it also counts how the atoms share the space.", "Our own script averages the atoms' charges, and gives any maximum of the density on a bond between two like atoms of a non-metal or metalloid to those atoms.", "The remaining notes are on the crystal's structure and ground state.", "The measured crystal that matches it was made under high pressure, and may be only metastable at normal pressure.", "The gap in r²SCAN is typically 20 to 30% too narrow, by our tests."], "values": {"mean_charges_e": {"Na": 0.85, "P": 3.61, "N": -2.23}, "mean_basin_volumes_Å3": {"Na": 7.9, "P": 3.5, "N": 15.8}}, "structure": {"cell": {"a": 4.959, "c": 6.983}, "sites": [["Na", "4a", 0, 0, 0], ["P", "4b", 0, 0, 0.5], ["N", "8d", 0.3741, 0.25, 0.125]], "relaxed_in": "r²SCAN", "starting_structure": "a measured one from the Crystallography Open Database"}, "ground_state": {"method": "r²SCAN", "program": "our DFT code", "energy_above_hull_meV_per_atom": 0, "magnetic_order": "none"}, "run_times": {"this_property": ["Our DFT code, r²SCAN single point with Bader charges (8 atoms, 432 k-points): 9 s on 4 vCPUs (AMD EPYC)."]}}